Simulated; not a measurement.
{"formula": "Ba3Si6O9N4", "space_group": "P3", "property": "band gap", "method": {"name": "HSE06, without phonons or spin–orbit coupling, but for the values that name the coupling", "program": "dft"}, "notes": ["HSE06's band edges were sought on its k-mesh, at points where the ground state's bands lie at or near their edges, and where its own levels pointed to a narrower gap. So a place that symmetry doesn't fix is usually taken from those bands, and is only rough.", "Coordinates of k are in the reciprocal axes of the conventional cell."], "structure": {"cell": {"a": 7.256, "c": 6.794}, "sites": [["Ba", "1a", 0, 0, 0], ["Ba", "1b", "1/3", "2/3", 0.1279], ["Ba", "1c", "2/3", "1/3", 0.1893], ["Si", "3d", 0.0403, 0.7868, 0.4844], ["Si", "3d", 0.451, 0.0739, 0.6963], ["O", "3d", 0.0097, 0.7205, 0.257], ["O", "3d", 0.1187, 0.4106, 0.5449], ["O", "3d", 0.3925, 0.016, 0.9229], ["N", "1a", 0, 0, 0.5334], ["N", "3d", 0.4251, 0.2942, 0.6321]], "relaxed_in": "r²SCAN", "starting_structure": "a calculated one from the Materials Project"}, "values": {"band_gap_eV": 6.05, "gap_type": "indirect", "valence_top_at": "near k = (0.33, 0.33, 0.27)", "conduction_bottom_at": "Γ", "least_direct_gap_eV": 6.33, "least_direct_gap_at": "Γ", "band_gap_with_spin_orbit_eV": 6.05}, "ground_state": {"method": "r²SCAN", "program": "dft", "energy_above_hull_meV_per_atom": 0, "band_gap_eV": 5.12, "magnetic_order": "none"}, "notes_on_the_results": {"notes": ["Spin–orbit coupling doesn't change the gap in r²SCAN on this structure, and so is taken not to change HSE06's."], "on_the_method": {"known_error": "In our tests on 19 crystals other than halides to which it gave over 6 eV, HSE06 missed the measured gap, mostly an edge of absorption, by 0.65 eV on average, and was usually too narrow."}}, "run_times": {"this_property": ["HSE06 single point with band energies (22 atoms, 18 k-points, bands at 5 k-points): 83 s on 16 vCPUs (AMD EPYC).", "r²SCAN+SOC single point with band energies (22 atoms, 4×4×4 k-mesh, with a search for the band edges): 9.0 min on 16 vCPUs (AMD EPYC).", "Together these used 2.8 vCPU-hours.", "Of these, the runs added for a study of the band edges with spin–orbit coupling used 2.4 vCPU-hours."]}}